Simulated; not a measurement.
{"series": "Ions by the loss of C2H4 from Ir(C2H4)X, in the gas", "what_changes": "the ligand X", "about": "These values are gathered from the members' own records, and the series may have further members that aren't given here. A pair of members is compared in the methods that have both. The methods disagree on it if two put it in opposite orders, each by more than any stated margin, and it's otherwise too close to tell if one is within that margin. Signs are counted likewise. A percentage is null where the mean size is within the margin. Agreement between methods doesn't show that they're right.", "quantities": [{"quantity": "the threshold at 0 K of dissociative ionisation, in eV", "methods_and_checks": ["A threshold is the least energy that an electron has to bring for the parts at rest, with no barrier or resonance calculated, and a negative one means that the step gives out energy. Single points in PySCF, in a triple-zeta basis with diffuse functions (quadruple zeta for CCSD(T)), on ωB97X-D3(BJ) structures, with a shared spin–orbit shift and, unless the value is vertical, zero-point energy. A member may never have been made. Each ion has the lowest form that any start reached. Other isomers weren't searched for, and may lie lower. The check that follows covers only the members that are marked as within it. On 16 measured thresholds of dissociative ionisation (of halomethanes, three hydrides and three carbonyls), ωB97M-V is off by a mean of 0.25 eV (2.1%), which passes the limit of 3% that was set beforehand, as do its trends."], "members": [{"member": "e⁻ + IrCp(C2H4) → IrCp⁺ + C2H4 + 2 e⁻ (X = Cp)", "ωB97M-V": 9.23, "PBE0-D3(BJ)": 9.46, "r²SCAN-D4": 9.59, "B2GP-PLYP-D3(BJ)": 9.48, "CCSD(T)": 9.39}, {"member": "e⁻ + Ir(MeCp)(C2H4) → Ir(MeCp)⁺ + C2H4 + 2 e⁻ (X = MeCp, methylcyclopentadienyl)", "ωB97M-V": 9.15, "PBE0-D3(BJ)": 9.34, "r²SCAN-D4": 9.45, "B2GP-PLYP-D3(BJ)": 9.38}, {"member": "e⁻ + Ir(EtCp)(C2H4) → Ir(EtCp)⁺ + C2H4 + 2 e⁻ (X = EtCp, ethylcyclopentadienyl)", "ωB97M-V": 9.13, "PBE0-D3(BJ)": 9.32, "r²SCAN-D4": 9.43, "B2GP-PLYP-D3(BJ)": 9.36}, {"member": "e⁻ + Ir(C5Me5)(C2H4) → Ir(C5Me5)⁺ + C2H4 + 2 e⁻ (X = C5Me5, pentamethylcyclopentadienyl)", "ωB97M-V": 8.62, "PBE0-D3(BJ)": 8.73, "r²SCAN-D4": 8.71, "B2GP-PLYP-D3(BJ)": 8.77}, {"member": "e⁻ + Ir(acac)(C2H4) → Ir(acac)⁺ + C2H4 + 2 e⁻ (X = acac, acetylacetonato)", "ωB97M-V": 9.21, "PBE0-D3(BJ)": 9.37, "r²SCAN-D4": 9.46, "B2GP-PLYP-D3(BJ)": 9.52}, {"member": "e⁻ + Ir(hfac)(C2H4) → Ir(hfac)⁺ + C2H4 + 2 e⁻ (X = hfac, hexafluoroacetylacetonato)", "ωB97M-V": 10.27, "PBE0-D3(BJ)": 10.46, "r²SCAN-D4": 10.56, "B2GP-PLYP-D3(BJ)": 10.63}, {"member": "e⁻ + Ir(Me-amd)(C2H4) → Ir(Me-amd)⁺ + C2H4 + 2 e⁻ (X = Me-amd, N,N'-dimethylacetamidinato)", "ωB97M-V": 8.58, "PBE0-D3(BJ)": 8.66, "r²SCAN-D4": 8.66, "B2GP-PLYP-D3(BJ)": 8.75}, {"member": "e⁻ + Ir(iPr-amd)(C2H4) → Ir(iPr-amd)⁺ + C2H4 + 2 e⁻ (X = iPr-amd, N,N'-diisopropylacetamidinato)", "ωB97M-V": 8.37, "PBE0-D3(BJ)": 8.43, "r²SCAN-D4": 8.4, "B2GP-PLYP-D3(BJ)": 8.5}], "agreement": {"margin": 0.05, "all methods": {"on_each_member's_sign": {"agree": 8, "disagree": 0}, "on_each_pair's_order": {"agree": 23, "disagree": 0, "too_close_to_tell": 5}}, "PBE0-D3(BJ) against ωB97M-V": {"on_each_member's_sign": {"agree": 8, "disagree": 0}, "on_each_pair's_order": {"agree": 23, "disagree": 0, "too_close_to_tell": 5}, "mean_difference": 0.151, "mean_absolute_difference_as_percent_of_the_mean_size": 1.7, "mean_absolute_difference_in_changes_between_members_as_percent_of_their_mean_size": 11.0}, "r²SCAN-D4 against ωB97M-V": {"on_each_member's_sign": {"agree": 8, "disagree": 0}, "on_each_pair's_order": {"agree": 23, "disagree": 0, "too_close_to_tell": 5}, "mean_difference": 0.213, "mean_absolute_difference_as_percent_of_the_mean_size": 2.3, "mean_absolute_difference_in_changes_between_members_as_percent_of_their_mean_size": 22.2}, "B2GP-PLYP-D3(BJ) against ωB97M-V": {"on_each_member's_sign": {"agree": 8, "disagree": 0}, "on_each_pair's_order": {"agree": 25, "disagree": 0, "too_close_to_tell": 3}, "mean_difference": 0.229, "mean_absolute_difference_as_percent_of_the_mean_size": 2.5, "mean_absolute_difference_in_changes_between_members_as_percent_of_their_mean_size": 14.4}}}, {"quantity": "the threshold at 0 K of dissociative attachment, with the electron on what remains, in eV", "methods_and_checks": ["A threshold is the least energy that an electron has to bring for the parts at rest, with no barrier or resonance calculated, and a negative one means that the step gives out energy. Single points in PySCF, in a triple-zeta basis with diffuse functions (quadruple zeta for CCSD(T)), on ωB97X-D3(BJ) structures, with a shared spin–orbit shift and, unless the value is vertical, zero-point energy. A member may never have been made. Each ion has the lowest form that any start reached. Other isomers weren't searched for, and may lie lower. Thresholds of attachment aren't checked against measurements."], "members": [{"member": "e⁻ + IrCp(C2H4) → IrCp⁻ + C2H4 (X = Cp)", "ωB97M-V": 1.76, "PBE0-D3(BJ)": 1.92, "r²SCAN-D4": 1.79, "B2GP-PLYP-D3(BJ)": 1.99, "CCSD(T)": 1.71}, {"member": "e⁻ + Ir(MeCp)(C2H4) → Ir(MeCp)⁻ + C2H4 (X = MeCp, methylcyclopentadienyl)", "ωB97M-V": 1.89, "PBE0-D3(BJ)": 2.04, "r²SCAN-D4": 1.9, "B2GP-PLYP-D3(BJ)": 2.14}, {"member": "e⁻ + Ir(EtCp)(C2H4) → Ir(EtCp)⁻ + C2H4 (X = EtCp, ethylcyclopentadienyl)", "ωB97M-V": 1.88, "PBE0-D3(BJ)": 2.03, "r²SCAN-D4": 1.88, "B2GP-PLYP-D3(BJ)": 2.13}, {"member": "e⁻ + Ir(C5Me5)(C2H4) → Ir(C5Me5)⁻ + C2H4 (X = C5Me5, pentamethylcyclopentadienyl)", "ωB97M-V": 2.07, "PBE0-D3(BJ)": 2.23, "r²SCAN-D4": 2.08, "B2GP-PLYP-D3(BJ)": 2.34}, {"member": "e⁻ + Ir(acac)(C2H4) → Ir(acac)⁻ + C2H4 (X = acac, acetylacetonato)", "note": "The doublet of Ir(acac)⁻ lies too close to its quartet to be sure of its spin.", "ωB97M-V": 1.74, "PBE0-D3(BJ)": 1.93, "r²SCAN-D4": 1.87, "B2GP-PLYP-D3(BJ)": 1.95}, {"member": "e⁻ + Ir(hfac)(C2H4) → Ir(hfac)⁻ + C2H4 (X = hfac, hexafluoroacetylacetonato)", "note": "In ωB97M-V, Ir(hfac)⁻ is a mixture of spins (⟨S²⟩ is 1.35, against 0.75 for a pure doublet), and no energy is corrected for that.", "ωB97M-V": 0.71, "PBE0-D3(BJ)": 0.79, "r²SCAN-D4": 0.72, "B2GP-PLYP-D3(BJ)": 1.08}, {"member": "e⁻ + Ir(Me-amd)(C2H4) → Ir(Me-amd)⁻ (rearranged) + C2H4 (X = Me-amd, N,N'-dimethylacetamidinato)", "note": "Ir(Me-amd)⁻ has 1 stretched or broken Ir–N bond (3.11 Å). So this value isn't comparable with an intact ion's. The spin–orbit shift, which is only rough for a transition metal's ions, is 0.36 eV for this value. In the reference determinant of B2GP-PLYP-D3(BJ), Ir(Me-amd)⁻ is a mixture of spins (⟨S²⟩ is 1.14, against 0.75 for a pure doublet), which makes B2GP-PLYP-D3(BJ) less sure.", "ωB97M-V": 1.73, "PBE0-D3(BJ)": 1.94, "r²SCAN-D4": 1.86, "B2GP-PLYP-D3(BJ)": 2.05}, {"member": "e⁻ + Ir(iPr-amd)(C2H4) → Ir(iPr-amd)⁻ (rearranged) + C2H4 (X = iPr-amd, N,N'-diisopropylacetamidinato)", "note": "Ir(iPr-amd)⁻ has 1 stretched or broken Ir–N bond (2.98 Å). So this value isn't comparable with an intact ion's. The methods disagree on the spin of Ir(iPr-amd)⁻: the quartet is lower in B2GP-PLYP-D3(BJ), by up to 0.05 eV. The relaxed Ir(iPr-amd)⁻ is taken as the doublet in every method. The spin–orbit shift, which is only rough for a transition metal's ions, is 0.34 eV for this value. Its own record has more doubts.", "ωB97M-V": 1.78, "PBE0-D3(BJ)": 1.97, "r²SCAN-D4": 1.88, "B2GP-PLYP-D3(BJ)": 2.1}], "agreement": {"margin": 0.05, "all methods": {"on_each_member's_sign": {"agree": 8, "disagree": 0}, "on_each_pair's_order": {"agree": 15, "disagree": 0, "too_close_to_tell": 13}}, "PBE0-D3(BJ) against ωB97M-V": {"on_each_member's_sign": {"agree": 8, "disagree": 0}, "on_each_pair's_order": {"agree": 21, "disagree": 0, "too_close_to_tell": 7}, "mean_difference": 0.161, "mean_absolute_difference_as_percent_of_the_mean_size": 9.5, "mean_absolute_difference_in_changes_between_members_as_percent_of_their_mean_size": 11.4}, "r²SCAN-D4 against ωB97M-V": {"on_each_member's_sign": {"agree": 8, "disagree": 0}, "on_each_pair's_order": {"agree": 15, "disagree": 0, "too_close_to_tell": 13}, "mean_difference": 0.0525, "mean_absolute_difference_as_percent_of_the_mean_size": 3.1, "mean_absolute_difference_in_changes_between_members_as_percent_of_their_mean_size": 16.7}, "B2GP-PLYP-D3(BJ) against ωB97M-V": {"on_each_member's_sign": {"agree": 8, "disagree": 0}, "on_each_pair's_order": {"agree": 19, "disagree": 0, "too_close_to_tell": 9}, "mean_difference": 0.278, "mean_absolute_difference_as_percent_of_the_mean_size": 16.4, "mean_absolute_difference_in_changes_between_members_as_percent_of_their_mean_size": 16.7}}}]}